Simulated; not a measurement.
{"formula": "PrTbYb2S6", "space_group": "P2_1/m", "property": "magnetic moments under pressure", "method": {"name": "r²SCAN+rVV10, from cells of slightly less and more volume with the shape and atoms relaxed, at 0 K", "program": "our DFT code", "known_error": "In our tests of r²SCAN on three strongly magnetic metals, the net moment's fall with pressure was within 12% of the measured one in two of them, but three times too small in YFe₂, and in 29 crystals whose d ln m/d ln V was 1 or more, another meta-GGA found no magnetic order in half, and typically differed by a factor of two in the rest; none of those tests used our PAW files with 4f in the core."}, "notes": ["The values leave out spin–orbit coupling.", "The remaining notes are on the crystal's structure and ground state.", "One compound that might be among its lowest competing phases, Tb₄Yb₁₁S₂₂ (structure by analogy, space group C2/m, with 37 atoms in its primitive cell), went uncalculated, so the energy above the hull may be too low.", "Pr and Tb are calculated as trivalent, with their 4f electrons held in the core, so those moments and levels are left out. Their PAW files are pslibrary's, regenerated with an added f projector that was set by agreement with VASP.", "r²SCAN binds trivalent Yb too weakly, by about 0.6 eV for each Yb atom beyond its usual error, and divalent YbCl₂ by 0.4, in our tests against measurement. It also puts Yb's filled 4f levels too high, which narrows the gap of a compound of divalent Yb or closes it.", "r²SCAN+rVV10 can give a metal moments that are too large, or that the real one lacks, and can choose the wrong order."], "caution": "Some of these results are doubtful; see the notes after them.", "values": {"log_moment_slope_with_log_volume": -0.23, "hydrostatic_bulk_modulus_GPa": 76.5}, "structure": {"cell": {"a": 10.901, "b": 3.971, "c": 11.274, "beta": 108.56}, "sites": [["Pr", "2e", 0.0537, 0.25, 0.1983], ["Tb", "2e", 0.681, 0.25, 0.0042], ["Yb", "2e", 0.161, 0.25, 0.584], ["Yb", "2e", 0.4451, 0.25, 0.3358], ["S", "2e", 0.1175, 0.25, 0.9613], ["S", "2e", 0.393, 0.25, 0.555], ["S", "2e", 0.4792, 0.25, 0.114], ["S", "2e", 0.7312, 0.25, 0.77], ["S", "2e", 0.8056, 0.25, 0.256], ["S", "2e", 0.9179, 0.25, 0.5941]], "relaxed_in": "r²SCAN+rVV10", "starting_structure": "a calculated one from the Materials Project"}, "ground_state": {"method": "r²SCAN+rVV10", "program": "our DFT code", "energy_above_hull_meV_per_atom": 27, "magnetic_order_without_the_4f_moments_of_Pr_and_Tb": "antiferromagnetic"}, "notes_on_the_results": {"notes": ["With 2% less and more volume (steps of 0.02 in ln V), and the shape and atoms relaxed, in the same magnetic order, the pressure changes by +1.60 and −1.47 GPa, which is a bulk modulus of 76.5 GPa. Each 1% of volume changes a by 0.35%, b by 0.36% and c by 0.26%, and the angles too.", "The integral of the spin density's size, which is 0.17 μB per atom, changes by +0.44% when squeezed and by −0.48% when stretched, so d ln m/d ln V is −0.23.", "Its elastic constants didn't settle whether the structure is mechanically stable, and these results are for it with its symmetry kept.", "The remaining notes are on the crystal's structure and ground state.", "The crystal's relaxation moved far from the starting structure.", "With an open 4f shell on Yb, the crystal may really have a gap: in our tests r²SCAN left none in NaYbS₂, to which HSE06 gave 2.2 eV."]}, "run_times": {"this_property": ["Our DFT code, r²SCAN+rVV10 relaxation in a fixed cell, with its SCF unconverged, 8 runs (40 atoms, 112 k-points, spin-polarised): 18 to 32 min each on 16 vCPUs (AMD EPYC), summing to 3.4 h.", "Our DFT code, r²SCAN+rVV10 relaxation in a fixed cell, 8 runs (40 atoms, 112 k-points, spin-polarised): from 46 min (3 steps) to 1.7 h (7 steps) on 32 vCPUs, summing to 9.8 h.", "Our DFT code, r²SCAN+rVV10 relaxation in a fixed cell (40 atoms, 112 k-points, spin-polarised, 6 steps): 60 min on 16 vCPUs (AMD EPYC).", "Together these used 384 vCPU-hours."]}}